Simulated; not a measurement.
{"formula": "K2ZrO3", "space_group": "Pnma", "property": "Seebeck coefficient against doping and temperature", "of": {"carriers": "electrons"}, "method": {"name": "Boltzmann equation at a constant relaxation time, on HSE06's bands with spin–orbit coupling, as our own script fitted them to its levels and r²SCAN's", "program": "The DFT code and BoltzTraP2 26.3.1", "known_error": "In our only tests with gaps over 1 eV in r²SCAN, on three oxides and TiCoSb, whose gaps reach 2.2 eV, it fell short of all 14 measured coefficients, typically by a third. Our checks add no k-points between the lines that a note describes, so a value can occasionally be off by several times what they show, above all where many bands cross near an edge, as in a supercell."}, "notes": ["Each mass is that of one parabolic band with as many electrons and the same conductivity or Seebeck coefficient.", "The values without an axis are for grains of all orientations side by side.", "While one sign of carrier conducts, the coefficient depends on how the relaxation time changes with energy, and not on its length. The second set of values has scattering in proportion to the density of states, which in doped crystals missed measurements by more, nearly always falling short, and sometimes had the wrong sign.", "The highest power factor is sought among the dopings of 10¹⁷ to 10²¹ per cm³ that give the coefficient the carriers' own sign, and leave the Fermi level within 0.5 eV of the gap.", "Doping only moves the Fermi level in the static crystal's bands, which is crude at 10²¹ per cm³. Phonon drag and polarons are left out, and whether the crystal can be so doped or so heated isn't calculated.", "The remaining notes are on the crystal's structure and ground state.", "The gap in r²SCAN is typically 20 to 30% too narrow, by our tests."], "values": {"net_doping_per_cm3": [1e+18, 1e+19, 1e+20, 1e+21], "seebeck_coefficient_microvolt_per_K": {"300 K": [-410, -219, -72, null], "600 K": [-501, -306, -131, null], "900 K": [-556, -359, -175, null]}, "seebeck_coefficient_with_scattering_by_density_of_states_microvolt_per_K": {"300 K": [-366, -178, -47, null], "600 K": [-454, -260, -94, null], "900 K": [-506, -310, -131, null]}, "seebeck_coefficient_by_axis_microvolt_per_K": {"a": {"300 K": [-411, -220, -73, null], "600 K": [-502, -306, -131, null], "900 K": [-557, -360, -176, null]}, "b": {"300 K": [null, null, -71, null], "600 K": [null, null, -129, null], "900 K": [-554, -358, -173, null]}, "c": {"300 K": [-411, -219, -72, null], "600 K": [-502, -306, -131, null], "900 K": [-556, -360, -175, null]}}, "conductivity_over_relaxation_time_1e18_per_ohm_m_s": {"300 K": [0.053, 0.53, 5.1, null], "600 K": [0.052, 0.51, 5.0, null], "900 K": [0.051, 0.5, 5.0, null]}, "conductivity_over_relaxation_time_by_axis_1e18_per_ohm_m_s": {"a": {"300 K": [0.051, 0.51, 5.0, null], "600 K": [0.05, 0.5, 4.9, null], "900 K": [0.049, 0.49, 4.9, null]}, "b": {"300 K": [null, null, 5.0, null], "600 K": [null, null, 5.0, null], "900 K": [0.05, 0.5, 4.9, null]}, "c": {"300 K": [0.054, 0.54, 5.2, null], "600 K": [0.053, 0.53, 5.2, null], "900 K": [0.052, 0.52, 5.1, null]}}, "fermi_level_above_the_conduction_band_bottom_eV": {"300 K": [-0.06, 0.01, 0.14, null], "600 K": [-0.17, -0.05, 0.13, null], "900 K": [-0.3, -0.12, 0.1, null]}, "conductivity_mass_in_electron_masses": {"300 K": [0.53, 0.54, 0.55, null], "600 K": [0.55, 0.55, 0.56, null], "900 K": [0.56, 0.56, 0.57, null]}, "seebeck_mass_in_electron_masses": {"300 K": [0.52, 0.53, 0.53, null], "600 K": [0.53, 0.53, 0.54, null], "900 K": [0.54, 0.54, 0.55, null]}, "highest_power_factor_over_relaxation_time_1e10_W_per_m_K2_s": {"300 K": 3.0, "600 K": 8.6, "900 K": 16}, "doping_at_that_power_factor_per_cm3": {"300 K": 3e+19, "600 K": 1e+20, "900 K": 2e+20}, "seebeck_coefficient_at_that_power_factor_microvolt_per_K": {"300 K": -130, "600 K": -126, "900 K": -126}, "gap_of_these_bands_eV": 5.28}, "structure": {"cell": {"a": 5.882, "b": 10.449, "c": 6.955}, "sites": [["K", "8d", 0.2337, 0.0857, 0.1135], ["Zr", "4c", 0.2774, 0.25, 0.6585], ["O", "4c", 0.3419, 0.25, 0.3899], ["O", "8d", 0.0149, 0.1214, 0.7293]], "relaxed_in": "r²SCAN", "starting_structure": "a measured one from the Crystallography Open Database"}, "ground_state": {"method": "r²SCAN", "program": "dft", "energy_above_hull_meV_per_atom": 0, "magnetic_order": "none"}, "notes_on_the_results": {"notes": ["The bands are r²SCAN's, corrected by a fit to HSE06's own levels at 36 k-points. Near the edges the fit misses a point that is left out of it by about 4 meV, on average.", "The bands have a gap of 5.28 eV, against a gap of 4.37 eV in r²SCAN with spin–orbit coupling.", "Within 0.3 eV of their bottom, the conduction bands have minima at Γ (one valley).", "The sums count the calculated bands' states within 1.2 eV of the band edges, with BoltzTraP2's limit on the Fermi function's argument (fd._FD_XMAX) set to 60. For the second set, our script finds the mean squared velocity at each energy in bins of 0.005 meV, on up to eight randomly shifted k-meshes.", "BoltzTraP2 interpolated the bands from 205 k-points that symmetry leaves distinct, and misses further points near the edges by about 1 meV. The crystal's lattice planes lie up to 10.4 Å apart, so each k-point near a band edge was put on a line of 12 across the zone, at right angles to those planes. As a check, the sums were repeated with lines of half as many, and with a Fourier series that is smoother from one line to the next, each time with other random shifts. That changes the given tables of Seebeck coefficients and conductivities by 5% or less, with a coefficient's size taken as at least 86 μV/K and at most 500. Any that it changes by over 5%, or doesn't give, is null, as is an axis's coefficient wherever its conductivity is. So is any mass or power factor that rests on one, or itself changes by over 10%, or whose best doping isn't settled.", "A Seebeck coefficient is also null where the Fermi level would lie over 0.5 eV beyond the gap, which wasn't calculated."]}, "run_times": {"this_property": ["r²SCAN+SOC single point with band energies, 4 runs (24 atoms, 24 k-points): from 13 s (bands at 6 k-points) to 49 s (bands at 51 k-points) on 16 vCPUs (AMD EPYC), summing to 2.0 min.", "Gaussian-process model of a hybrid's correction to the bands, 3 runs: 1 to 2 s each on 4 vCPUs (Intel Xeon), summing to 4 s.", "HSE06+SOC single point with band energies, 4 runs (24 atoms, 12 k-points, light settings): from 61 s (bands at 6 k-points) to 88 s (bands at 9 k-points) on 32 vCPUs (AMD EPYC), summing to 5.0 min.", "r²SCAN+SOC single point with band energies, 2 runs (24 atoms, 24 k-points): 2.0 min (bands at 67 k-points) and 2.6 min (bands at 66 k-points) on 16 vCPUs (Intel Xeon).", "BoltzTraP2, band interpolation and Boltzmann transport, 3 runs (24 atoms, 22 bands): from 20 s to 29 s (both of those: 205 irreducible k-points) on 4 vCPUs (AMD EPYC), summing to 73 s.", "BoltzTraP2, band interpolation and search for valleys (24 atoms, 22 bands, 78 irreducible k-points): 2 s on 4 vCPUs (AMD EPYC).", "Together these used 4.5 vCPU-hours."]}}